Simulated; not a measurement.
{"formula": "Sr2TiO3F2", "space_group": "P4/nmm", "property": "dielectric response", "method": {"name": "r²SCAN perturbation theory, at 0 K", "program": "dft", "known_error": "In our tests against measurements, in r²SCAN, electronic permittivities under 5, in transition metals' compounds, were typically 10% off (4 crystals), and static ones under 20 were 4% off (85, mostly measured at room temperature)."}, "notes": ["The indices and the reflectance, at normal incidence, hold well below the gap and above the vibrations, and the polarisability is by Clausius and Mossotti's relation. A single permittivity is a mean over directions, and the single index and the reflectance follow from the mean electronic permittivity. The principal indices are listed lowest first, and the birefringence is their spread.", "Tensors have x along a and y in the plane of a and b, and a Born tensor is that of the atom at its site's listed position, with a row for each direction of the field. An element's sites are numbered in the structure's order.", "The listed frequencies are harmonic, at Γ and transverse, with each degenerate set given once. Stability away from Γ wasn't calculated.", "The remaining notes are on the crystal's structure and ground state.", "The gap in r²SCAN is typically 20 to 30% too narrow, by our tests."], "structure": {"origin_choice": 2, "cell": {"a": 3.778, "c": 15.694}, "sites": [["Sr", "2c", 0.25, 0.25, 0.0967], ["Sr", "2c", 0.25, 0.25, 0.3966], ["Ti", "2c", 0.25, 0.25, 0.7372], ["O", "2c", 0.25, 0.25, 0.8484], ["O", "4f", 0.75, 0.25, 0.2948], ["F", "2a", 0.75, 0.25, 0], ["F", "2c", 0.25, 0.25, 0.5566]], "relaxed_in": "r²SCAN", "starting_structure": "a calculated one from the Materials Cloud three-dimensional crystals database, as copied in the data set Massive Atomic Diversity"}, "values": {"static_permittivity": 17.9, "electronic_permittivity": 3.4, "ionic_permittivity": 14.5, "refractive_index": 1.84, "principal_refractive_indices": [1.744, 1.892, 1.892], "birefringence": 0.148, "reflectance_below_the_gap": 0.088, "electronic_polarisability_Å3_per_formula_unit": 11.9, "static_permittivity_tensor": [[22.0, 0, 0], [0, 22.0, 0], [0, 0, 9.78]], "electronic_permittivity_tensor": [[3.58, 0, 0], [0, 3.58, 0], [0, 0, 3.04]], "born_charges_e": [{"site": "Sr1", "mean": 2.56, "tensor": [[2.5, 0, 0], [0, 2.5, 0], [0, 0, 2.68]]}, {"site": "Sr2", "mean": 2.44, "tensor": [[2.26, 0, 0], [0, 2.26, 0], [0, 0, 2.79]]}, {"site": "Ti", "mean": 4.66, "tensor": [[5.58, 0, 0], [0, 5.58, 0], [0, 0, 2.84]]}, {"site": "O1", "mean": -1.71, "tensor": [[-1.35, 0, 0], [0, -1.35, 0], [0, 0, -2.43]]}, {"site": "O2", "mean": -2.61, "tensor": [[-1.94, 0, 0], [0, -4.64, 0], [0, 0, -1.24]]}, {"site": "F1", "mean": -1.36, "tensor": [[-1.21, 0, 0], [0, -1.21, 0], [0, 0, -1.67]]}, {"site": "F2", "mean": -1.37, "tensor": [[-1.2, 0, 0], [0, -1.2, 0], [0, 0, -1.72]]}], "infrared_active_frequencies_cm-1": [56, 82, 126, 156, 208, 245, 268, 278, 311, 406, 503, 554, 848], "permittivity_that_each_adds": [3.57, 0.83, 2.02, 0.02, 0.23, 0.63, 0.54, 1.01, 4.96, 0.06, 0.03, 0.55, 0.09], "other_optical_frequencies_cm-1": [54, 105, 111, 151, 173, 197, 244, 259, 264, 279, 288, 288, 311, 362, 515, 554, 893], "highest_polar_longitudinal_frequency_cm-1": 893}, "ground_state": {"method": "r²SCAN", "program": "dft", "energy_above_hull_meV_per_atom": 75, "magnetic_order": "none"}, "notes_on_the_results": {"notes": ["Of the 14.5 that the ions add to the mean permittivity, 4.96 comes from the vibration at 311 cm⁻¹ (kinetic energy 66% O and 31% Ti), 3.57 from that at 56 cm⁻¹ (76% Sr and 14% F) and 2.02 from that at 126 cm⁻¹ (86% F and 13% Sr). The polar vibrations' mean frequency, weighted by what each adds and taken over inverse squares, is 100 cm⁻¹.", "The lowest optical vibration's kinetic energy is 54% Sr, 23% O and 22% Ti, and the highest one's 73% O and 27% Ti.", "The structure's symmetry forbids piezoelectricity."]}, "run_times": {"this_property": ["r²SCAN DFPT Γ-point phonons, permittivity and Born charges with their ground state (16 atoms, 36 k-points, further k-points of its own for the field's response): 26 s on 16 vCPUs (AMD EPYC)."]}}